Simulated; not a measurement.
{"formula": "YAgOSe", "space_group": "P4/nmm", "property": "dielectric response", "method": {"name": "r²SCAN perturbation theory, at 0 K", "program": "dft"}, "notes": ["The indices and the reflectance, at normal incidence, hold well below the gap and above the vibrations, and the polarisability is by Clausius and Mossotti's relation. A single permittivity is a mean over directions, and the single index and the reflectance follow from the mean electronic permittivity. The principal indices are listed lowest first, and the birefringence is their spread.", "Tensors have x along a and y in the plane of a and b, and a Born tensor is that of the atom at its site's listed position, with a row for each direction of the field.", "The listed frequencies are harmonic, at Γ and transverse, with each degenerate set given once. Stability away from Γ wasn't calculated.", "The remaining notes are on the crystal's structure and ground state.", "r²SCAN puts Cu's and Ag's filled d levels too high, so such a compound's gap is typically 0.6 to 1.1 eV too narrow, and can close."], "values": {"static_permittivity": 26.4, "electronic_permittivity": 6.81, "ionic_permittivity": 19.6, "refractive_index": 2.61, "principal_refractive_indices": [2.556, 2.636, 2.636], "birefringence": 0.08, "reflectance_below_the_gap": 0.199, "electronic_polarisability_Å3_per_formula_unit": 11.5, "static_permittivity_tensor": [[32.4, 0, 0], [0, 32.4, 0], [0, 0, 14.3]], "electronic_permittivity_tensor": [[6.95, 0, 0], [0, 6.95, 0], [0, 0, 6.53]], "born_charges_e": [{"site": "Ag", "mean": 1.06, "tensor": [[1.11, 0, 0], [0, 1.11, 0], [0, 0, 0.95]]}, {"site": "Y", "mean": 4.46, "tensor": [[4.47, 0, 0], [0, 4.47, 0], [0, 0, 4.43]]}, {"site": "O", "mean": -3.16, "tensor": [[-3.01, 0, 0], [0, -3.01, 0], [0, 0, -3.45]]}, {"site": "Se", "mean": -2.36, "tensor": [[-2.58, 0, 0], [0, -2.58, 0], [0, 0, -1.93]]}], "infrared_active_frequencies_cm-1": [31, 75, 101, 156, 356, 471], "permittivity_that_each_adds": [3.15, 11.2, 0.24, 1.48, 2.61, 0.86], "other_optical_frequencies_cm-1": [52, 92, 150, 157, 169, 233, 352, 504], "highest_polar_longitudinal_frequency_cm-1": 562}, "structure": {"origin_choice": 2, "cell": {"a": 3.94, "c": 9.43}, "sites": [["Ag", "2a", 0.75, 0.25, 0], ["Y", "2c", 0.25, 0.25, 0.3845], ["O", "2b", 0.75, 0.25, 0.5], ["Se", "2c", 0.25, 0.25, 0.7909]], "relaxed_in": "r²SCAN", "starting_structure": "a calculated one from the Open Quantum Materials Database"}, "ground_state": {"method": "r²SCAN", "program": "dft", "energy_above_hull_meV_per_atom": 25, "magnetic_order": "none"}, "notes_on_the_results": {"notes": ["Of the 19.6 that the ions add to the mean permittivity, 11.2 comes from the vibration at 75 cm⁻¹ (kinetic energy 65% Se and 30% Y), 3.15 from that at 31 cm⁻¹ (61% Ag and 27% Y) and 2.61 from that at 356 cm⁻¹ (87% O and 13% Y). The polar vibrations' mean frequency, weighted by what each adds and taken over inverse squares, is 60 cm⁻¹.", "The lowest optical vibration's kinetic energy is 61% Ag and 27% Y, and the highest one's 99% O.", "The structure's symmetry forbids piezoelectricity."], "on_the_method": {"known_error": "In our tests against measurements, in r²SCAN, electronic permittivities over 5, in transition metals' compounds, were typically 16% too high (12 crystals), and static ones from 20 to 40 were 16% off (20, mostly measured at room temperature)."}}, "run_times": {"this_property": ["r²SCAN DFPT Γ-point phonons, permittivity and Born charges with their ground state (8 atoms, 100 k-points, further k-points of its own for the field's response): 69 s on 16 vCPUs (Intel Xeon).", "r²SCAN DFPT Γ-point phonons with their ground state (8 atoms, 384 k-points): 76 s on 16 vCPUs (Intel Xeon).", "Together these used 39 vCPU-minutes."]}}